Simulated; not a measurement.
{"material": "amorphous Si₅₂Al₂₅Zr₂₃ oxide", "nominal_atomic_percent": {"Al": 8.7, "O": 65.22, "Si": 18.09, "Zr": 8.0}, "how_its_cells_were_made": "The learned potential PET-MAD-S 1.6 cooled 6 melts of about 100 atoms (starting temperature 3600 to 4300 K) at 80 to 95 K/ps, with its pressure corrected to DFT's, to 45% of their starting temperature, and then to 300 K in a few ps. VASP, in r²SCAN+rVV10 without spin, then relaxed each glass's atoms and volume at 0 K. Springs kept the hot anions from pairing. So fast a quench leaves more disorder than a real glass has, and the composition may really crystallise or unmix.", "cell": "Number 4 of 6. One cell's values scatter about the glass's.", "atoms_in_the_cell": {"Al": 8, "O": 64, "Si": 18, "Zr": 8}, "structure": {"method": "A learned potential's quench, last relaxed in r²SCAN+rVV10 by our DFT code.", "cubic_cell_side_angstrom": 11.236, "positions_angstrom": {"Al": [[9.13, 5.58, 0.29], [3.57, 3.62, 8.68], [4.81, 6.44, 9.28], [6.85, 3.77, 1.53], [4.32, 5.6, 6.35], [8.66, 1.33, 2.44], [0.8, 8.44, 9.79], [0.42, 1.29, 2.5]], "O": [[0.77, 3.46, 6.26], [9.92, 4.08, 0.36], [9.06, 6.38, 4.02], [7.49, 0.04, 2.49], [4.15, 8.01, 9.63], [6.09, 0.79, 10.24], [7.5, 7.9, 8.22], [10.77, 6.06, 6.53], [4.61, 10.36, 8.84], [3.91, 3.93, 6.91], [10.56, 2.07, 9.96], [1.68, 1.57, 3.66], [8.31, 6.88, 10.66], [5.0, 2.86, 4.76], [0.83, 0.09, 5.53], [10.63, 8.15, 8.35], [2.69, 3.93, 4.61], [4.96, 9.14, 2.88], [6.08, 7.75, 1.02], [9.11, 1.02, 6.44], [3.14, 8.2, 4.64], [7.67, 2.35, 8.9], [11.21, 1.63, 7.65], [0.06, 8.7, 2.12], [0.98, 8.2, 6.18], [1.92, 3.17, 8.73], [8.7, 8.63, 1.41], [1.43, 5.86, 3.08], [7.76, 8.77, 3.99], [3.45, 5.3, 9.37], [7.58, 5.43, 1.2], [3.37, 6.6, 0.42], [2.99, 1.58, 5.96], [8.33, 5.5, 7.64], [10.58, 4.15, 8.31], [6.93, 9.56, 10.24], [9.47, 3.83, 5.91], [4.87, 5.55, 4.75], [1.31, 6.77, 9.85], [1.68, 4.68, 0.18], [3.6, 8.58, 7.12], [0.83, 11.13, 1.58], [9.19, 10.63, 8.98], [9.57, 8.25, 5.86], [4.73, 10.12, 0.21], [2.67, 6.27, 6.28], [5.02, 2.94, 9.23], [10.5, 8.62, 10.82], [5.54, 4.18, 2.54], [10.13, 1.29, 3.5], [2.61, 9.26, 2.37], [3.32, 10.8, 4.42], [10.37, 6.46, 1.19], [7.09, 4.34, 4.76], [5.96, 5.88, 10.37], [0.35, 2.62, 1.33], [1.84, 8.98, 0.14], [9.35, 1.38, 0.87], [8.12, 3.06, 2.6], [7.22, 7.01, 5.78], [5.54, 6.18, 7.61], [6.73, 3.07, 0.02], [10.94, 4.11, 3.65], [1.95, 9.42, 8.86]], "Si": [[2.19, 0.64, 4.88], [8.43, 7.62, 4.87], [5.61, 10.52, 10.14], [0.59, 3.11, 7.88], [9.74, 4.87, 7.13], [5.6, 4.26, 4.13], [10.18, 8.13, 1.12], [3.5, 9.19, 8.64], [2.56, 7.9, 6.1], [6.85, 6.6, 0.22], [1.25, 9.62, 1.5], [10.33, 2.47, 0.23], [7.18, 6.63, 7.33], [10.78, 7.74, 6.81], [3.59, 9.41, 3.69], [2.38, 5.86, 10.59], [3.61, 3.0, 5.54], [6.37, 2.34, 9.88]], "Zr": [[8.67, 8.86, 9.54], [7.04, 9.42, 2.31], [9.3, 1.26, 8.5], [1.15, 5.05, 4.88], [3.96, 8.43, 0.83], [0.49, 4.79, 1.75], [8.87, 4.39, 4.06], [10.69, 1.59, 5.59]]}}, "density": {"method": "The volume that VASP's r²SCAN+rVV10 gave after the learned potential's quench.", "known_error": "It was 4% from the measured density (root mean square) in 45 oxide glasses and dense films.", "g_per_cm3": 2.9}, "thermal_conductivity": {"method": "Calculated by the harmonic theory of Allen and Feldman, in r²SCAN+rVV10 without spin, by our plane-wave PAW DFT code. That relaxed the cell's atoms again at its volume, to 0.003 eV/Å, and found its force constants by perturbation theory, at 500 eV and Γ. They were interpolated to 4×4×4 wavevectors, with the long-ranged forces of the Born charges. A mode's diffusivity sums its couplings to the others by the heat flux, and we gave that sum's delta function a Gaussian's standard deviation of 1.4 meV, which is four spacings of the lower half of the modes. The modes have Bose–Einstein statistics, and the structure is frozen at every temperature. Anharmonicity, the long free paths of sound waves, any electrons' heat and a film's interfaces are left out.", "known_error": "It usually reads low, and it failed its check on films. For about 55 bulk oxide glasses at room temperature, it gave a median 0.8 of the measured value, and 0.65 to 1.1 for eight in ten. About a quarter of those were measured as diffusivities, which we multiplied by our own heat capacities. For 19 oxide and nitride films the median was 0.8 too, but that range was 0.5 to 1.6, and it predicted the changes between one laboratory's films no better than assuming none. In–Zn and In–Ga–Zn oxides read 0.45 to 0.75, and no oxide of Hf or Zr could be checked. Other temperatures are nearly unchecked, and the cold values can be much lower still, as Si₃N₄'s was at 100 K.", "at_300_k_w_per_m_k": 0.754, "along_x_y_and_z_at_300_k_w_per_m_k": [0.874, 0.671, 0.717], "by_temperature_w_per_m_k": {"100 K": 0.378, "150 K": 0.523, "200 K": 0.625, "250 K": 0.699, "300 K": 0.754, "400 K": 0.829, "500 K": 0.875, "600 K": 0.905}}, "dielectric_response": {"method": "Perturbation theory in r²SCAN+rVV10 by our DFT code, on a shifted 2×2×2 mesh, with the ions' part from the harmonic modes at Γ. One soft mode can dominate that part in a cell.", "known_error": "These weren't themselves checked against measurements. In 356 oxide cells both constants were a median 2% above those of a method in VASP, whose static constant erred by about 25% against measured oxides. That one was 1.6 to 1.8 times too high for five of nine films with much La or Zr, and only 0.4 to 0.6 of the four highest measured constants, those of Nb₂O₅, SrTa₂O₆, LaLuO₃ and a bismuth borate.", "electronic_dielectric_constant": 2.63, "static_dielectric_constant": 6.65, "mean_born_charges_e": {"Al": 2.75, "O": -1.82, "Si": 3.3, "Zr": 4.4}}, "run_times": ["r²SCAN+rVV10 relaxation, perturbation theory with a field and Allen–Feldman sums in our DFT code (98 atoms): 389 s on 16 vCPUs (AMD EPYC)."]}